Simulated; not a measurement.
{"material": "amorphous Zr₃₀Cu₂₀Ni₂₀Nb₁₅Ti₁₅", "nominal_atomic_percent": {"Cu": 20.0, "Nb": 15.0, "Ni": 20.0, "Ti": 15.0, "Zr": 30.0}, "how_its_cells_were_made": "The learned potential PET-MAD-S 1.6 cooled 6 melts of about 100 atoms (starting temperature 1700 to 2100 K) at 13 to 17 K/ps, with its pressure corrected to DFT's, to 45% of their starting temperature, and then to 300 K in a few ps. VASP, in r²SCAN at one k-point, without spin, then relaxed each glass's atoms and volume at 0 K. So fast a quench leaves more disorder than a real glass has, and the composition may really crystallise or unmix.", "cells": 6, "density": {"method": "The volume that VASP's r²SCAN gave after the learned potential's quench.", "known_error": "Against 31 measured amorphous metals it was 3% high on average, and its root-mean-square error in a change was 9%.", "g_per_cm3": 7.28}, "resistivity": {"method": "Calculated by the Kubo–Greenwood formula, in r²SCAN without spin, by our plane-wave PAW DFT code, at 500 eV on a shifted 3×3×3 mesh. The formula's delta function is broadened to a half-width of 0.1 eV at 1/e of its height. The cells' conductivities are averaged over the axes and then over the cells. The structure is VASP's relaxed one, with no thermal motion, so the temperature enters only by the Fermi function. Spin–orbit coupling, localisation beyond the cell, and a real sample's impurities, voids and surfaces are left out.", "known_error": "It narrowly missed our bar on 93 measured amorphous metals with under 40% of Mn, Fe and Co. It was about 10% low on average, and the root-mean-square error of the logarithm was 26% (32% among films), against 53% for one constant. By a split made afterwards, the 71 that are based on transition metals give 21% against 28%, with 83% of clearly different pairs in the right order, where our bar is 85%. All ten that measure over 300 µΩ cm came out at 0.4 to 0.7 of that. Only one of the 93 held nitrogen, and none was a boride or phosphide of an early transition metal.", "numerical_tests": "In tests on other cells, a 4×4×4 mesh moved seven resistivities by −2 to +7%. In PBEsol, 200 atoms moved three glasses' by about 1%, and raised a better conductor's by 19%. Our own sum on VASP's matrix elements agreed within 3% in three cells, in r²SCAN and PBEsol.", "cautions": ["Some of these results are doubtful; see the notes after them."], "at_300_k_microohm_cm": 167.0, "its_standard_error_over_the_cells": 2.0, "by_cell_microohm_cm": {"1": 159.0, "2": 173.0, "3": 169.0, "4": 165.0, "5": 164.0, "6": 174.0}, "at_other_broadenings_microohm_cm": {"0.05 eV": 173.0, "0.2 eV": 161.0, "0.4 eV": 153.0}, "notes_on_the_results": {"cautions": ["In cells 2 and 3, the program found no broadening at which the conductivity is level at 300 K.", "Among the checked alloys that were calculated at 100 to 200 µΩ cm, one constant did as well as this method (22%), so a small difference from another such alloy may not be real."]}}, "thermal_conductivity": {"method": "The electrons' part is from the same Kubo–Greenwood sums, in r²SCAN without spin, by our plane-wave PAW DFT code. The vibrations' part is by the harmonic theory of Allen and Feldman, in r²SCAN without spin, by our plane-wave PAW DFT code. That relaxed the atoms of cells 1 and 2 again, and found the force constants by perturbation theory, at 500 eV and Γ with the levels smeared by 0.2 eV. They were interpolated to 4×4×4 wavevectors, and the theory's delta function was given a standard deviation of 0.51 meV. The structure is frozen at every temperature. Anharmonicity and the long free paths of sound waves are left out.", "known_error": "It failed our check on 17 totals from laboratories, with a root-mean-square error of the logarithm of 44%, against 42% for a guess from one resistivity for all. Without one paper's three Fe–Sn films, whose values are indirect, those are 27 and 39%. By a split made afterwards, the seven non-magnetic ones, all bulk glasses of Zr or Pd, give 9 and 15%, but are too few to judge by. The electrons' part has the resistivity's error. In five non-magnetic glasses the vibrations' part was 0.4 to 0.8 of what the measured total leaves after the Wiedemann–Franz law. Only room temperature was compared.", "cautions": ["Some of these results are doubtful; see the notes after them."], "total_at_300_k_w_per_m_k": 5.09, "electrons_part_at_300_k_w_per_m_k": 4.44, "their_lorenz_number_v2_per_k2": 2.47e-08, "vibrations_part_at_300_k_w_per_m_k": 0.65, "total_by_temperature_w_per_m_k": {"100 K": 1.98, "150 K": 2.79, "200 K": 3.56, "250 K": 4.33, "300 K": 5.09, "400 K": 6.63, "500 K": 8.18, "600 K": 9.75}, "notes_on_the_results": {"cautions": ["In cell 1, some interpolated modes away from Γ are imaginary, and are left out."]}}, "thermopower": {"method": "The same Kubo–Greenwood sums, in r²SCAN without spin, by our plane-wave PAW DFT code.", "known_error": "It isn't converged in the mesh or the broadening, and halving or doubling that flipped its sign in about a third of 270 alloys. In three papers' nine glasses, eight of them based on Ca or Ga, its sign was right, and its root-mean-square error was 4 µV/K, against 6 for guessing zero. It didn't follow their changes with composition.", "at_300_k_microvolt_per_k": 2.5, "its_standard_error_over_the_cells": 0.9, "at_other_broadenings_microvolt_per_k": {"0.05 eV": 4.1, "0.2 eV": 1.7}}, "density_of_states": {"method": "Our sums over the same levels, in r²SCAN without spin, by our plane-wave PAW DFT code, each broadened by exp(−x²/s²) with s = 0.15 eV, and counting both spins.", "known_error": "It wasn't checked against measurements. A measured Sommerfeld coefficient is larger than the bare one, by the electrons' coupling to vibrations and spins.", "at_the_fermi_level_per_ev_and_atom": 0.89, "bare_sommerfeld_coefficient_mj_per_k2_and_mole_of_atoms": 2.1, "by_depth_below_the_fermi_level_per_ev_and_atom": {"0.5 eV": 1.02, "1 eV": 1.01, "1.5 eV": 1.08, "2 eV": 1.45, "2.5 eV": 1.72, "3 eV": 1.72, "3.5 eV": 1.74, "4 eV": 1.77, "4.5 eV": 0.74, "5 eV": 0.27, "5.5 eV": 0.17, "6 eV": 0.13, "6.5 eV": 0.09, "7 eV": 0.07, "7.5 eV": 0.05, "8 eV": 0.0}}, "thermodynamics": {"method": "Our harmonic sums over the modes of cells 1 and 2, in r²SCAN without spin, by our plane-wave PAW DFT code, at constant volume and with no part for electrons or spins.", "known_error": "They weren't checked against measurements. They leave out anharmonicity, expansion, the glass transition and the configurational entropy.", "heat_capacity_j_per_g_k": {"100 K": 0.227, "150 K": 0.28, "200 K": 0.305, "250 K": 0.317, "300 K": 0.324, "400 K": 0.332, "500 K": 0.335, "600 K": 0.337}, "vibrational_entropy_at_300_k_j_per_k_and_mole_of_atoms": 35.3, "zero_point_energy_mev_per_atom": 28.9}, "run_times": ["r²SCAN ground state and Kubo–Greenwood sums in our DFT code, 6 runs (99 to 101 atoms): 285 to 402 s each on 16 vCPUs (AMD EPYC).", "r²SCAN relaxation, perturbation theory and Allen–Feldman sums in our DFT code, 2 runs (99 to 101 atoms): 934 to 1,048 s each on 16 vCPUs (AMD EPYC)."]}